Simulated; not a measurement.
{"material": "amorphous B₄₆Al₂₈Si₂₆ oxynitride with 50% N", "nominal_atomic_percent": {"Al": 12.15, "B": 19.97, "N": 28.3, "O": 28.3, "Si": 11.28}, "how_its_cells_were_made": "The learned potential PET-MAD-S 1.6 cooled 6 melts of about 99 atoms (starting temperature 3900 to 4300 K) at 110 to 120 K/ps, with its pressure corrected to DFT's, to 45% of their starting temperature, and then to 300 K in a few ps. VASP, in r²SCAN+rVV10 without spin, then relaxed each glass's atoms and volume at 0 K. Springs kept the hot anions from pairing. So fast a quench leaves more disorder than a real glass has, and the composition may really crystallise or unmix.", "caution": "Some of these results are doubtful; see the notes after them.", "cell": "Number 3 of 6. One cell's values scatter about the glass's.", "atoms_in_the_cell": {"Al": 12, "B": 20, "N": 28, "O": 28, "Si": 11}, "structure": {"method": "A learned potential's quench, last relaxed in r²SCAN+rVV10 by our DFT code.", "cubic_cell_side_angstrom": 10.445, "positions_angstrom": {"Al": [[5.92, 9.86, 0.0], [1.98, 5.26, 5.01], [5.92, 4.23, 10.07], [7.15, 9.43, 7.51], [9.72, 7.53, 0.87], [9.28, 4.47, 0.78], [1.27, 4.98, 10.3], [9.04, 10.3, 9.78], [6.74, 6.88, 0.5], [9.03, 2.44, 3.59], [9.71, 7.97, 4.41], [7.6, 6.12, 6.29]], "B": [[0.92, 7.41, 6.8], [8.02, 7.35, 8.8], [8.67, 1.17, 6.15], [2.52, 5.34, 2.21], [5.47, 4.43, 7.39], [1.16, 9.15, 8.74], [0.4, 4.56, 3.32], [3.54, 9.25, 9.31], [2.06, 0.59, 5.68], [1.85, 8.69, 1.24], [3.88, 2.81, 8.52], [1.01, 2.46, 4.43], [6.46, 3.51, 3.57], [4.98, 4.78, 5.16], [10.32, 2.38, 9.66], [2.21, 2.89, 1.25], [7.92, 2.46, 10.31], [1.45, 2.71, 7.89], [4.77, 7.25, 9.91], [2.46, 7.04, 8.75]], "N": [[2.84, 2.86, 7.53], [0.53, 3.94, 4.72], [1.49, 5.51, 3.2], [3.76, 6.17, 2.16], [7.55, 7.54, 7.56], [8.2, 1.07, 2.62], [10.25, 9.64, 8.56], [8.29, 7.23, 10.1], [3.58, 4.46, 5.4], [7.73, 3.88, 10.42], [7.44, 8.86, 3.0], [8.54, 10.35, 6.58], [5.1, 3.68, 8.44], [1.46, 7.86, 8.09], [8.95, 2.35, 5.65], [2.95, 8.99, 1.85], [2.15, 1.93, 5.09], [10.34, 8.15, 6.1], [5.92, 5.12, 6.31], [2.29, 4.25, 1.24], [2.02, 1.6, 1.06], [6.73, 6.16, 2.15], [2.25, 9.91, 9.35], [9.08, 1.71, 9.92], [1.06, 1.9, 8.98], [5.5, 4.57, 3.86], [3.66, 7.76, 9.2], [5.34, 8.08, 0.59]], "O": [[5.6, 6.1, 9.75], [5.16, 4.17, 1.14], [9.87, 4.05, 2.48], [3.73, 1.98, 9.57], [9.28, 7.14, 2.66], [10.34, 5.89, 0.55], [7.33, 9.85, 9.29], [4.96, 8.23, 3.32], [4.75, 1.99, 5.9], [3.22, 10.3, 5.86], [5.53, 0.09, 4.37], [9.11, 9.47, 0.98], [8.93, 5.01, 6.47], [9.92, 9.5, 3.6], [5.68, 10.01, 6.86], [0.87, 0.2, 6.21], [0.83, 8.26, 0.63], [0.45, 3.45, 7.29], [0.23, 1.79, 3.61], [6.77, 1.66, 0.31], [7.75, 3.64, 3.78], [4.61, 10.04, 9.42], [8.01, 6.96, 4.73], [2.24, 5.76, 9.13], [1.49, 6.33, 6.21], [0.02, 3.68, 10.11], [5.79, 0.02, 1.79], [5.9, 2.43, 2.89]], "Si": [[3.35, 2.86, 5.9], [5.23, 5.24, 2.33], [8.78, 9.93, 2.56], [4.79, 0.35, 5.8], [5.91, 9.52, 3.22], [4.12, 7.84, 1.97], [7.66, 7.15, 3.13], [6.7, 1.44, 1.94], [9.84, 3.76, 6.11], [2.3, 1.14, 9.91], [10.14, 9.68, 6.85]]}}, "density": {"method": "The volume that VASP's r²SCAN+rVV10 gave after the learned potential's quench.", "known_error": "It was 4% from the measured density (root mean square) in 45 oxide glasses and dense films.", "g_per_cm3": 2.46}, "thermal_conductivity": {"method": "Calculated by the harmonic theory of Allen and Feldman, in r²SCAN+rVV10 without spin, by our plane-wave PAW DFT code. That relaxed the cell's atoms again at its volume, to 0.003 eV/Å, and found its force constants by perturbation theory, at 500 eV and Γ. They were interpolated to 4×4×4 wavevectors, with the long-ranged forces of the Born charges. A mode's diffusivity sums its couplings to the others by the heat flux, and we gave that sum's delta function a Gaussian's standard deviation of 1.8 meV, which is four spacings of the lower half of the modes. The modes have Bose–Einstein statistics, and the structure is frozen at every temperature. Anharmonicity, the long free paths of sound waves, any electrons' heat and a film's interfaces are left out.", "known_error": "It usually reads low, and it failed its check on films. For about 55 bulk oxide glasses at room temperature, it gave a median 0.8 of the measured value, and 0.65 to 1.1 for eight in ten. About a quarter of those were measured as diffusivities, which we multiplied by our own heat capacities. For 19 oxide and nitride films the median was 0.8 too, but that range was 0.5 to 1.6, and it predicted the changes between one laboratory's films no better than assuming none. In–Zn and In–Ga–Zn oxides read 0.45 to 0.75, and no oxide of Hf or Zr could be checked. Other temperatures are nearly unchecked, and the cold values can be much lower still, as Si₃N₄'s was at 100 K.", "at_300_k_w_per_m_k": 1.0, "along_x_y_and_z_at_300_k_w_per_m_k": [1.08, 0.988, 0.93], "by_temperature_w_per_m_k": {"100 K": 0.428, "150 K": 0.642, "200 K": 0.799, "250 K": 0.914, "300 K": 1.0, "400 K": 1.12, "500 K": 1.19, "600 K": 1.24}}, "dielectric_response": {"method": "Perturbation theory in r²SCAN+rVV10 by our DFT code, on a shifted 2×2×2 mesh, with the ions' part from the harmonic modes at Γ. One soft mode can dominate that part in a cell.", "known_error": "These weren't themselves checked against measurements. In 356 oxide cells both constants were a median 2% above those of a method in VASP, whose static constant erred by about 25% against measured oxides. That one was 1.6 to 1.8 times too high for five of nine films with much La or Zr, and only 0.4 to 0.6 of the four highest measured constants, those of Nb₂O₅, SrTa₂O₆, LaLuO₃ and a bismuth borate.", "electronic_dielectric_constant": 3.04, "static_dielectric_constant": 6.25, "mean_born_charges_e": {"Al": 2.84, "B": 1.97, "N": -2.08, "O": -1.8, "Si": 3.19}}, "notes_on_the_results": {"caution": ["In this cell, as last relaxed in r²SCAN+rVV10 by our DFT code, boron has only two neighbours within 2 Å at 5 of 20 sites. The learned potential's fast quench often leaves such atoms, which a real glass needn't have. In r²SCAN+rVV10, cells with them typically have a harmonic mode at 1,800 to 2,100 cm⁻¹, which cells without them lack."]}, "run_times": ["r²SCAN+rVV10 relaxation, perturbation theory with a field and Allen–Feldman sums in our DFT code (99 atoms): 327 s on 16 vCPUs (AMD EPYC)."]}